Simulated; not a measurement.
{"formula": "Dy2Rh3Sn5", "space_group": "Cmc2_1", "property": "electric field gradients and quadrupole couplings", "method": {"name": "r²SCAN", "program": "our DFT code", "known_error": "In our tests on 74 crystals, 83 quadrupole couplings of various elements lay typically 10% from the measured ones, and within 25% four times in five, though small ones can be far off."}, "notes": ["The gradients are for atoms at rest. Vzz is the tensor's principal value of largest size. A site's number counts its element's sites in the structure's order.", "Spin–orbit coupling is left out, which can move the gradients at and beside Sn. In our tests it moved some heavy elements' by next to nothing, and Bi's in Bi₂Se₃ by over half.", "In our tests on five metals of lanthanides with 4f in the core, each relaxed in both codes, our DFT code's and VASP's gradients at atoms other than the lanthanide and Pt differed by up to a quarter, and small ones and their asymmetries by more.", "The remaining notes are on the crystal's structure and ground state.", "Dy is calculated as trivalent, with its 4f electrons held in the core, so their moment and levels are left out. Its PAW file is pslibrary's, regenerated with an added f projector that was set by agreement with VASP.", "The ground state's values with spin–orbit coupling are our DFT code's without it, plus the changes that VASP finds in r²SCAN, since our DFT code can't add it with our PAW files that hold 4f electrons in the core."], "caution": "Some of these results are doubtful; see the notes after them.", "values": {"sites": {"Dy1": {"Vzz_1e21_V_per_m2": null}, "Dy2": {"Vzz_1e21_V_per_m2": null}, "Rh1": {"Vzz_1e21_V_per_m2": 4.23, "asymmetry": 0.26, "Vzz_axis": "towards a neighbouring Sn"}, "Rh2": {"Vzz_1e21_V_per_m2": -0.95, "asymmetry": 0.81, "Vzz_axis": "along a"}, "Rh3": {"Vzz_1e21_V_per_m2": 2.13, "asymmetry": 0.35, "Vzz_axis": "at 82° to its shortest bond (to Sn)"}, "Sn1": {"Vzz_1e21_V_per_m2": 21.3, "asymmetry": 0.08}, "Sn2": {"Vzz_1e21_V_per_m2": 7.15, "asymmetry": 0.19}, "Sn3": {"Vzz_1e21_V_per_m2": 12.2, "asymmetry": 0.36}, "Sn4": {"Vzz_1e21_V_per_m2": -10.7, "asymmetry": 0.95}, "Sn5": {"Vzz_1e21_V_per_m2": 6.25, "asymmetry": 0.12}}}, "structure": {"cell": {"a": 4.401, "b": 26.358, "c": 7.211}, "sites": [["Dy", "4a", 0, 0.0247, 0], ["Dy", "4a", 0, 0.3285, 0.0227], ["Rh", "4a", 0, 0.1064, 0.7461], ["Rh", "4a", 0, 0.2775, 0.5302], ["Rh", "4a", 0, 0.4496, 0.7775], ["Sn", "4a", 0, 0.0962, 0.3755], ["Sn", "4a", 0, 0.2053, 0.8152], ["Sn", "4a", 0, 0.21, 0.2434], ["Sn", "4a", 0, 0.38, 0.4934], ["Sn", "4a", 0, 0.4527, 0.1614]], "relaxed_in": "r²SCAN", "starting_structure": "a calculated one from the Materials Project"}, "ground_state": {"method": "r²SCAN", "program": "our DFT code", "energy_above_hull_meV_per_atom": 0, "magnetic_order_without_4f_moments": "none"}, "notes_on_the_results": {"notes": ["In 10²¹ V/m², Vzz comes out as −5.33 (asymmetry 0.85) at Dy1 and +8.31 (asymmetry 0.75) at Dy2. That isn't given as a value, since the 4f electrons are frozen as a round shell, which leaves out their own gradient.", "At Rh2, a coarser mesh of k-points changes the gradient by 19%.", "By Löwdin's projections, Rh1's d orbitals hold 8.49 electrons, and dxy + dx²−y² − (dxz + dyz)/2 − dz² is +0.05, with z along the axis of Vzz; Rh2's d orbitals hold 8.51 electrons, and dxy + dx²−y² − (dxz + dyz)/2 − dz² is +0.01, with z along the axis of Vzz; Rh3's d orbitals hold 8.49 electrons, and dxy + dx²−y² − (dxz + dyz)/2 − dz² is +0.03, with z along the axis of Vzz. These counts move charge from anions to cations, so they compare only between sites with like neighbours, and to about 0.03 electron. A positive imbalance makes Vzz more positive, but uneven p orbitals, which aren't counted, often outweigh it.", "At Sn1, Sn2, Sn3, Sn4 and Sn5, a coarser mesh of k-points may change the gradient by up to a quarter, or by 0.04 × 10²¹ V/m² where it is small.", "Where the asymmetry is near 1, Vzz's sign and axis say little."]}, "run_times": {"this_property": ["Our DFT code, r²SCAN single point with electric field gradients, 2 runs (20 atoms): 53 s (288 k-points) and 61 s (450 k-points) on 16 vCPUs (AMD EPYC).", "Our DFT code, r²SCAN single point (20 atoms, 288 k-points): 75 s on 16 vCPUs (AMD EPYC).", "Together these used 50 vCPU-minutes."]}}